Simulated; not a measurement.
{"formula": "Li7Ge2", "space_group": "Cmmm", "property": "optical response and colour of a metal", "method": {"name": "r²SCAN", "program": "dft", "known_error": "In our tests on 21 metals, its reflectance near 633 nm missed the measured one by 4 percentage points in the median, but by 19 to 28 in copper, TiN and AuAl₂, and in an earlier test by 38 in VN."}, "notes": ["The spectrum is that of independent particles, without local fields or spin–orbit coupling. The free electrons' damping isn't calculated, but taken as 0.1 eV. The transitions between bands are smeared by 0.1 eV, and their lifetimes, which would smooth peaks and dips, are left out.", "A reflectance is a flat surface's at normal incidence, and the colour is that of its mirror reflection in daylight. They and ε are means over polarisations. The film is free-standing and has that mean ε, and the sunlight is AM1.5G. The sphere is far smaller than the wavelength, and a value for a range is a mean over photon energy.", "The lowest plasmon is taken as the first energy at which ε₁ rises through zero with an ε₂ under 2, or under 5 if that zero is sharp. The strongest peak of energy loss can lie far higher. Over 8 eV ε₁ often grazes zero, so the plasmon can be many eV wide, and another zero could have counted. Its energy hasn't been tested against measurement.", "The remaining notes are on the crystal's structure and ground state.", "A real form can lie above another if it is made at high pressure or temperature. DFT can also misrank two forms, as r²SCAN puts rutile above anatase, and hcp Co above bcc."], "caution": "The crystal's structure or ground state is in some doubt; see the notes after the results.", "structure": {"cell": {"a": 9.16, "b": 13.179, "c": 4.477}, "sites": [["Li", "2a", 0, 0, 0], ["Li", "2c", 0.5, 0, 0.5], ["Li", "4g", 0.3399, 0, 0], ["Li", "4j", 0, 0.1722, 0.5], ["Li", "8p", 0.1831, 0.161, 0], ["Li", "8q", 0.1574, 0.3423, 0.5], ["Ge", "4h", 0.154, 0, 0.5], ["Ge", "4i", 0, 0.3204, 0]], "relaxed_in": "r²SCAN", "starting_structure": "a calculated one from the Materials Project"}, "values": {"unscreened_plasma_energy_of_free_electrons_eV": 2.47, "least_unscreened_plasma_energy_over_polarisations_eV": 1.21, "polarisation_of_plasmon_and_onset": "along c", "lowest_plasmon_eV": 12.67, "interband_onset_eV": 0.51, "reflectance_percent": {"450 nm": 47, "550 nm": 52, "633 nm": 50, "650 nm": 49}, "permittivity_at_633_nm": {"ε1": 8.6, "ε2": 21}, "interband_ε2": {"0.5 eV": 4.4, "0.75 eV": 7.4, "1 eV": 14, "1.25 eV": 12, "1.5 eV": 13, "2 eV": 20, "3 eV": 12, "5 eV": 5.8}, "colour_CIELAB": {"L*": 77, "a*": -4, "b*": 4, "C*": 6}, "sunlight_absorbed_by_an_opaque_piece_percent": 53, "daylight_through_a_10_nm_film_percent": 22, "width_of_hyperbolic_range_eV": 0.44, "absorption_of_a_small_sphere_in_water_um2_per_um3": {"400 to 700 nm": 15, "700 to 1350 nm": 4.6}, "mean_interband_ε2_from_800_to_2500_nm": 11}, "ground_state": {"method": "r²SCAN", "program": "dft", "energy_above_hull_meV_per_atom": 19, "magnetic_order": "none"}, "notes_on_the_results": {"notes": ["The free electrons' plasma energy is 2.47 eV (2.0 along a, 1.2 along b and 3.6 along c). The plasmon is given for light polarised along c, where the crystal conducts best. That polarisation's ε₁ first rises through zero at 0.84 eV, but with an ε₂ of 6.1 that is too damped to count as a plasmon. The lowest zero that is sharp, or has little loss, is the plasmon at 12.67 eV.", "Up to 8 eV, the mean ε₂ of the transitions between bands has a local peak of 21 at 2.2 eV. For light polarised along c, the ε₂ of the transitions between bands first reaches 1 at 0.51 eV. A clear window, in which it stays under 1 just above the plasmon, is looked for only where the plasmon lies under 5 eV.", "At 633 nm, by axis, ε is −0.05 + 28i along a, 15 + 23i along b and 11 + 11i along c. Depending on the polarisation, it reflects 59% along a, 51% along b and 38% along c, a contrast of 21 points.", "The absorption of a small sphere of it in water has no strong, clear peak between 0.5 and 5 eV, but rises to 92 μm² per μm³ by 5 eV. The sphere's plasmon needs ε₁ near −3.5 and a small ε₂.", "From 0.3 eV, the lowest energy that is looked at, to 0.74 eV the crystal is hyperbolic: ε₁ is negative for one polarisation and positive for another, and in both larger in size than ε₂. The loss matters least at 0.45 eV, where ε is 11 + 12i along a, 20 + 2.7i along b and −45 + 14i along c. Its upper end is set by the negative ε₁, and just beyond it ε is −5.1 + 5.5i along c.", "The remaining notes are on the crystal's structure and ground state.", "Another structure of this formula, one built by analogy with a form of Li₇Pb₂, in space group P-3m1, lies 9 meV per atom below the crystal."]}, "run_times": {"this_property": ["r²SCAN single point with independent-particle optics (18 atoms, 240 k-points, 83 empty bands): 5.5 min on 16 vCPUs (AMD EPYC)."]}}